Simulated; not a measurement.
{"material": "Si₀.₇₅Ge₀.₂₅/Si₀.₉₆₈₇₅Sn₀.₀₃₁₂₅ on Si₀.₇₅Ge₀.₂₅(001)", "family": "junctions of silicon, germanium and tin", "design": {"substrate": "Si0.75Ge0.25", "face": "001", "first": "Si0.75Ge0.25", "second": "Si0.96875Sn0.03125"}, "junction": "Si₀.₇₅Ge₀.₂₅/Si₀.₉₆₈₇₅Sn₀.₀₃₁₂₅ on Si₀.₇₅Ge₀.₂₅(001)", "substrate": "Si0.75Ge0.25", "face": "001", "method": "VASP. Each layer is strained to the substrate's lattice and relaxed in r²SCAN+rVV10. Its band edges are HSE06's, plus the shift that spin–orbit coupling gives the valence edge in r²SCAN. A superlattice of the two, relaxed in r²SCAN, lines them up. An alloy's conduction edge is the centre of its lowest unfolded valley. Its valence edge comes from the centre of its cell's three top levels, split again by the standard three-band formula, with its parents' calculated splitting under this strain and the cell's own strength of spin–orbit coupling.", "check_against_measurements": {"summary": "Against 19 measured junctions on (001), the barrier for holes missed by 0.10 eV on average, which passed narrowly. Most were measured by only one laboratory each, 17 have pure silicon as one side, and only three differ in tin, by up to 10%. The four barriers for electrons all join silicon to alloys with at most 35% germanium, so those in germanium-rich or tin alloys are unchecked, as are junctions of germanium with its tin alloys, the (110) face and the gaps.", "properties": {"barrier for holes": {"bar": "met", "least_change_taken_as_resolved": "0.2 eV"}, "barrier for electrons": {"bar": "missed, with only four measured junctions against the six needed, though those were 0.05 eV off on average", "least_change_taken_as_resolved": "0.2 eV"}}}, "limits": "The atoms are at rest and the interfaces abrupt. Each layer is taken as coherent and uniform, whether or not it could be grown so. This method's gaps are mostly too small, by up to about 0.3 eV in cubic III–V compounds, 0.5 in cubic II–VI ones and 0.9 in ZnO, so it can close a narrow gap that is really open. Against the centre of the top levels in cells of 256 atoms, in r²SCAN without spin–orbit coupling, an alloy's valence edge was mostly within 0.04 eV, but up to 0.12 too low in alloys of very unlike anions, whose highest, partly localised level lay up to 0.18 above it. The small cell also mixes the valleys, so the conduction edge can lie 0.3 eV above the cell's lowest level, and is then uncertain by about 0.1.", "definition": "A barrier is the step in energy that a carrier meets in passing from the first layer into the second, as the mean of the superlattice's two interfaces. For electrons it is the second layer's conduction edge less the first's, and for holes the first layer's valence edge less the second's.", "barriers_eV": {"HSE06": {"electrons": -0.133, "holes": 0.072}, "HSE06 with spin–orbit coupling": {"electrons": -0.133, "holes": 0.095}}, "alignment_as_calculated": "of type II, with electrons in the second layer and holes in the first, whose edges lie 0.89 eV apart, though its smaller barrier is near enough to zero for the method's error to change the type", "first_layer": {"material": "Si0.75Ge0.25", "cell": "one special quasirandom structure of 32 atoms", "unstrained_a_by_Vegards_law_A": 5.486, "mean_strain_in_plane_percent": 0.0, "strain_along_growth_axis_percent": -0.18, "mean_tensile_stress_in_plane_GPa": 0.2, "mean_bond_lengths_A": {"Ge–Ge": 2.429, "Si–Ge": 2.39, "Si–Si": 2.358}, "band_gap_eV": {"HSE06": 1.059, "HSE06 with spin–orbit coupling": 1.02}, "HSE06_valleys_above_conduction_edge_eV": {"Δ": [0.03, 0.04, 0.0], "X": [0.12, 0.16, 0.09], "L": [0.78, 0.79, 0.78, 0.79], "Γ": [2.09]}, "splitting_of_top_two_valence_bands_from_its_parents_under_this_strain_eV": 0.0, "small_cells_own_highest_level_above_the_valence_edge_eV": 0.005, "structure_before_relaxing": {"cell_A": [[7.758, 0.0, 0.0], [0.0, 7.758, 0.0], [0.0, 0.0, 10.972]], "symbols": ["Si", "Si", "Si", "Ge", "Ge", "Si", "Si", "Si", "Si", "Si", "Si", "Si", "Ge", "Si", "Ge", "Si", "Si", "Si", "Si", "Si", "Ge", "Si", "Si", "Si", "Si", "Ge", "Ge", "Si", "Si", "Ge", "Si", "Si"], "positions_A": [[0.0, 0.0, 0.686], [1.94, 0.0, 2.057], [1.94, 1.94, 3.429], [0.0, 1.94, 4.8], [0.0, 0.0, 6.172], [1.94, 0.0, 7.543], [1.94, 1.94, 8.915], [0.0, 1.94, 10.286], [0.0, 3.879, 0.686], [1.94, 3.879, 2.057], [1.94, 5.819, 3.429], [0.0, 5.819, 4.8], [0.0, 3.879, 6.172], [1.94, 3.879, 7.543], [1.94, 5.819, 8.915], [0.0, 5.819, 10.286], [3.879, 0.0, 0.686], [5.819, 0.0, 2.057], [5.819, 1.94, 3.429], [3.879, 1.94, 4.8], [3.879, 0.0, 6.172], [5.819, 0.0, 7.543], [5.819, 1.94, 8.915], [3.879, 1.94, 10.286], [3.879, 3.879, 0.686], [5.819, 3.879, 2.057], [5.819, 5.819, 3.429], [3.879, 5.819, 4.8], [3.879, 3.879, 6.172], [5.819, 3.879, 7.543], [5.819, 5.819, 8.915], [3.879, 5.819, 10.286]]}, "structure_after_relaxing": {"cell_A": [[7.758, 0.0, 0.0], [0.0, 7.758, 0.0], [0.0, 0.0, 10.953]], "symbols": ["Si", "Si", "Si", "Ge", "Ge", "Si", "Si", "Si", "Si", "Si", "Si", "Si", "Ge", "Si", "Ge", "Si", "Si", "Si", "Si", "Si", "Ge", "Si", "Si", "Si", "Si", "Ge", "Ge", "Si", "Si", "Ge", "Si", "Si"], "positions_A": [[0.004, 0.008, 0.691], [1.947, -0.003, 2.044], [1.967, 1.939, 3.381], [0.002, 1.931, 4.744], [0.004, -0.018, 6.189], [1.944, 0.024, 7.559], [1.944, 1.939, 8.907], [0.011, 1.937, 10.267], [0.024, 3.873, 0.664], [1.943, 3.882, 2.037], [1.944, 5.82, 3.403], [0.031, 5.826, 4.774], [0.025, 3.896, 6.16], [1.967, 3.855, 7.538], [1.947, 5.819, 8.914], [-0.016, 5.822, 10.293], [3.875, 0.003, 0.685], [5.811, 0.023, 2.03], [5.79, 1.919, 3.407], [3.874, 1.955, 4.767], [3.875, 0.006, 6.167], [5.814, -0.003, 7.576], [5.816, 1.92, 8.933], [3.87, 1.933, 10.272], [3.856, 3.877, 0.659], [5.816, 3.854, 2.023], [5.815, 5.84, 3.431], [3.848, 5.802, 4.793], [3.855, 3.872, 6.14], [5.789, 3.883, 7.554], [5.812, 5.839, 8.94], [3.896, 5.826, 10.298]]}}, "second_layer": {"material": "Si0.96875Sn0.03125", "cell": "one special quasirandom structure of 32 atoms", "unstrained_a_by_Vegards_law_A": 5.466, "mean_strain_in_plane_percent": 0.37, "strain_along_growth_axis_percent": -0.32, "mean_tensile_stress_in_plane_GPa": 0.7, "mean_bond_lengths_A": {"Si–Si": 2.361, "Si–Sn": 2.521}, "band_gap_eV": {"HSE06": 0.998, "HSE06 with spin–orbit coupling": 0.982}, "HSE06_valleys_above_conduction_edge_eV": {"Δ": [0.08, 0.08, 0.0], "X": [0.19, 0.19, 0.11], "L": [1.03, 1.03, 1.03, 1.03], "Γ": [2.11]}, "splitting_of_top_two_valence_bands_from_its_parents_under_this_strain_eV": 0.035, "small_cells_own_highest_level_above_the_valence_edge_eV": -0.019, "structure_before_relaxing": {"cell_A": [[7.758, 0.0, 0.0], [0.0, 7.758, 0.0], [0.0, 0.0, 10.895]], "symbols": ["Si", "Si", "Si", "Si", "Si", "Si", "Si", "Si", "Si", "Si", "Si", "Si", "Si", "Si", "Si", "Si", "Si", "Si", "Si", "Si", "Si", "Si", "Si", "Si", "Si", "Si", "Si", "Si", "Si", "Sn", "Si", "Si"], "positions_A": [[0.0, 0.0, 0.681], [1.94, 0.0, 2.043], [1.94, 1.94, 3.405], [0.0, 1.94, 4.766], [0.0, 0.0, 6.128], [1.94, 0.0, 7.49], [1.94, 1.94, 8.852], [0.0, 1.94, 10.214], [0.0, 3.879, 0.681], [1.94, 3.879, 2.043], [1.94, 5.819, 3.405], [0.0, 5.819, 4.766], [0.0, 3.879, 6.128], [1.94, 3.879, 7.49], [1.94, 5.819, 8.852], [0.0, 5.819, 10.214], [3.879, 0.0, 0.681], [5.819, 0.0, 2.043], [5.819, 1.94, 3.405], [3.879, 1.94, 4.766], [3.879, 0.0, 6.128], [5.819, 0.0, 7.49], [5.819, 1.94, 8.852], [3.879, 1.94, 10.214], [3.879, 3.879, 0.681], [5.819, 3.879, 2.043], [5.819, 5.819, 3.405], [3.879, 5.819, 4.766], [3.879, 3.879, 6.128], [5.819, 3.879, 7.49], [5.819, 5.819, 8.852], [3.879, 5.819, 10.214]]}, "structure_after_relaxing": {"cell_A": [[7.758, 0.0, 0.0], [0.0, 7.758, 0.0], [0.0, 0.0, 10.897]], "symbols": ["Si", "Si", "Si", "Si", "Si", "Si", "Si", "Si", "Si", "Si", "Si", "Si", "Si", "Si", "Si", "Si", "Si", "Si", "Si", "Si", "Si", "Si", "Si", "Si", "Si", "Si", "Si", "Si", "Si", "Sn", "Si", "Si"], "positions_A": [[0.019, -0.0, 0.709], [1.94, -0.0, 2.043], [1.94, 1.92, 3.378], [0.019, 1.921, 4.74], [0.003, 0.0, 6.133], [1.94, 0.0, 7.492], [1.94, 1.937, 8.851], [0.019, 1.921, 10.244], [-0.0, 3.879, 0.682], [1.94, 3.879, 2.041], [1.94, 5.838, 3.378], [0.019, 5.838, 4.74], [0.115, 3.879, 6.03], [1.94, 3.879, 7.486], [1.94, 5.821, 8.851], [0.019, 5.838, 10.244], [3.86, -0.0, 0.709], [5.819, 0.0, 2.045], [5.819, 1.94, 3.405], [3.86, 1.921, 4.74], [3.877, 0.0, 6.133], [5.819, 0.0, 7.498], [5.819, 1.825, 8.953], [3.86, 1.921, 10.244], [3.88, 3.879, 0.682], [5.819, 3.879, 2.043], [5.819, 5.818, 3.405], [3.86, 5.838, 4.74], [3.765, 3.879, 6.03], [5.819, 3.879, 7.492], [5.819, 5.933, 8.953], [3.86, 5.838, 10.244]]}}, "superlattice_before_relaxing": {"cell_A": [[7.758, 0.0, 0.0], [0.0, 7.758, 0.0], [0.0, 0.0, 32.775]], "symbols": ["Si", "Si", "Si", "Ge", "Ge", "Si", "Si", "Si", "Si", "Si", "Si", "Si", "Ge", "Si", "Ge", "Si", "Si", "Si", "Si", "Si", "Ge", "Si", "Si", "Si", "Si", "Ge", "Ge", "Si", "Si", "Ge", "Si", "Si", "Si", "Si", "Si", "Ge", "Si", "Si", "Si", "Si", "Si", "Si", "Si", "Si", "Si", "Ge", "Ge", "Si", "Si", "Si", "Si", "Si", "Si", "Si", "Si", "Si", "Si", "Si", "Si", "Si", "Si", "Si", "Si", "Si", "Si", "Si", "Si", "Si", "Si", "Si", "Si", "Si", "Si", "Si", "Si", "Si", "Si", "Sn", "Si", "Si", "Si", "Si", "Si", "Si", "Si", "Si", "Si", "Si", "Si", "Si", "Si", "Si", "Si", "Si", "Si", "Si"], "positions_A": [[0.004, 0.008, 0.691], [1.947, 7.756, 2.044], [1.967, 1.939, 3.381], [0.002, 1.931, 4.744], [0.004, 7.74, 6.189], [1.944, 0.024, 7.559], [1.944, 1.939, 8.907], [0.011, 1.937, 10.267], [0.024, 3.873, 0.664], [1.943, 3.882, 2.037], [1.944, 5.82, 3.403], [0.031, 5.826, 4.774], [0.025, 3.896, 6.16], [1.967, 3.855, 7.538], [1.947, 5.819, 8.914], [7.742, 5.822, 10.293], [3.875, 0.003, 0.685], [5.811, 0.023, 2.03], [5.79, 1.919, 3.407], [3.874, 1.955, 4.767], [3.875, 0.006, 6.167], [5.814, 7.755, 7.576], [5.816, 1.92, 8.933], [3.87, 1.933, 10.272], [3.856, 3.877, 0.659], [5.816, 3.854, 2.023], [5.815, 5.84, 3.431], [3.848, 5.802, 4.793], [3.855, 3.872, 6.14], [5.789, 3.883, 7.554], [5.812, 5.839, 8.94], [3.896, 5.826, 10.298], [0.004, 0.008, 11.643], [1.947, 7.756, 12.996], [1.967, 1.939, 14.334], [0.002, 1.931, 15.697], [0.024, 3.873, 11.617], [1.943, 3.882, 12.99], [1.944, 5.82, 14.356], [0.031, 5.826, 15.727], [3.875, 0.003, 11.638], [5.811, 0.023, 12.983], [5.79, 1.919, 14.359], [3.874, 1.955, 15.719], [3.856, 3.877, 11.612], [5.816, 3.854, 12.975], [5.815, 5.84, 14.383], [3.848, 5.802, 15.746], [0.019, 0.0, 17.138], [1.94, 0.0, 18.472], [1.94, 1.92, 19.807], [0.019, 1.921, 21.168], [0.003, 0.0, 22.562], [1.94, 0.0, 23.921], [1.94, 1.937, 25.28], [0.019, 1.921, 26.673], [7.758, 3.879, 17.111], [1.94, 3.879, 18.47], [1.94, 5.838, 19.807], [0.019, 5.838, 21.168], [0.115, 3.879, 22.459], [1.94, 3.879, 23.914], [1.94, 5.821, 25.28], [0.019, 5.838, 26.673], [3.86, 0.0, 17.138], [5.819, 0.0, 18.474], [5.819, 1.94, 19.833], [3.86, 1.921, 21.168], [3.877, 0.0, 22.562], [5.819, 0.0, 23.927], [5.819, 1.825, 25.382], [3.86, 1.921, 26.673], [3.88, 3.879, 17.111], [5.819, 3.879, 18.472], [5.819, 5.818, 19.833], [3.86, 5.838, 21.168], [3.765, 3.879, 22.459], [5.819, 3.879, 23.921], [5.819, 5.933, 25.382], [3.86, 5.838, 26.673], [0.019, 0.0, 28.035], [1.94, 0.0, 29.369], [1.94, 1.92, 30.704], [0.019, 1.921, 32.066], [7.758, 3.879, 28.008], [1.94, 3.879, 29.367], [1.94, 5.838, 30.704], [0.019, 5.838, 32.066], [3.86, 0.0, 28.035], [5.819, 0.0, 29.372], [5.819, 1.94, 30.731], [3.86, 1.921, 32.066], [3.88, 3.879, 28.008], [5.819, 3.879, 29.369], [5.819, 5.818, 30.731], [3.86, 5.838, 32.066]]}, "superlattice_after_relaxing": {"cell_A": [[7.758, 0.0, 0.0], [0.0, 7.758, 0.0], [0.0, 0.0, 32.775]], "symbols": ["Si", "Si", "Si", "Ge", "Ge", "Si", "Si", "Si", "Si", "Si", "Si", "Si", "Ge", "Si", "Ge", "Si", "Si", "Si", "Si", "Si", "Ge", "Si", "Si", "Si", "Si", "Ge", "Ge", "Si", "Si", "Ge", "Si", "Si", "Si", "Si", "Si", "Ge", "Si", "Si", "Si", "Si", "Si", "Si", "Si", "Si", "Si", "Ge", "Ge", "Si", "Si", "Si", "Si", "Si", "Si", "Si", "Si", "Si", "Si", "Si", "Si", "Si", "Si", "Si", "Si", "Si", "Si", "Si", "Si", "Si", "Si", "Si", "Si", "Si", "Si", "Si", "Si", "Si", "Si", "Sn", "Si", "Si", "Si", "Si", "Si", "Si", "Si", "Si", "Si", "Si", "Si", "Si", "Si", "Si", "Si", "Si", "Si", "Si"], "positions_A": [[0.002, 0.004, 0.672], [1.95, 7.754, 2.021], [1.97, 1.936, 3.366], [0.001, 1.93, 4.729], [0.003, 7.741, 6.185], [1.944, 0.025, 7.559], [1.945, 1.939, 8.911], [0.012, 1.937, 10.272], [0.026, 3.877, 0.652], [1.945, 3.884, 2.026], [1.945, 5.822, 3.391], [0.032, 5.828, 4.765], [0.025, 3.895, 6.154], [1.969, 3.853, 7.536], [1.948, 5.819, 8.916], [7.743, 5.822, 10.3], [3.876, -0.002, 0.651], [5.807, 0.017, 2.009], [5.786, 1.918, 3.386], [3.875, 1.954, 4.756], [3.876, 0.007, 6.165], [5.814, 7.755, 7.579], [5.815, 1.919, 8.939], [3.868, 1.932, 10.281], [3.853, 3.883, 0.641], [5.814, 3.86, 2.006], [5.813, 5.842, 3.423], [3.846, 5.803, 4.788], [3.854, 3.871, 6.134], [5.788, 3.882, 7.555], [5.811, 5.839, 8.947], [3.895, 5.827, 10.309], [0.007, 0.009, 11.649], [1.941, 7.756, 13.016], [1.962, 1.942, 14.355], [0.001, 1.94, 15.74], [0.026, 3.872, 11.625], [1.943, 3.882, 13.004], [1.939, 5.816, 14.376], [0.025, 5.817, 15.759], [3.873, 0.005, 11.655], [5.817, 0.026, 12.991], [5.796, 1.918, 14.375], [3.877, 1.94, 15.736], [3.854, 3.876, 11.622], [5.816, 3.851, 12.985], [5.82, 5.84, 14.388], [3.855, 5.817, 15.755], [-0.001, -0.022, 17.114], [1.945, 0.001, 18.427], [1.94, 1.91, 19.791], [0.02, 1.917, 21.158], [0.002, -0.0, 22.557], [1.939, 0.001, 23.918], [1.939, 1.937, 25.279], [0.023, 1.917, 26.677], [7.762, 3.9, 17.128], [1.945, 3.878, 18.473], [1.946, 5.848, 19.791], [0.022, 5.842, 21.157], [0.116, 3.879, 22.449], [1.939, 3.879, 23.91], [1.94, 5.822, 25.278], [0.022, 5.841, 26.676], [3.881, 0.002, 17.09], [5.815, -0.005, 18.464], [5.819, 1.938, 19.822], [3.859, 1.917, 21.159], [3.877, 0.002, 22.561], [5.819, 0.0, 23.927], [5.819, 1.823, 25.387], [3.856, 1.918, 26.678], [3.877, 3.876, 17.104], [5.814, 3.884, 18.469], [5.813, 5.82, 19.832], [3.858, 5.842, 21.167], [3.763, 3.878, 22.452], [5.819, 3.879, 23.919], [5.819, 5.936, 25.386], [3.857, 5.841, 26.677], [0.029, 0.0, 28.049], [1.938, -0.001, 29.413], [1.938, 1.946, 30.73], [0.005, 1.94, 32.083], [7.759, 3.879, 28.005], [1.937, 3.881, 29.366], [1.936, 5.813, 30.736], [-0.0, 5.82, 32.089], [3.85, -0.0, 28.051], [5.82, 0.001, 29.371], [5.82, 1.942, 30.727], [3.874, 1.942, 32.076], [3.878, 3.88, 28.008], [5.821, 3.879, 29.364], [5.822, 5.817, 30.724], [3.879, 5.818, 32.072]]}, "run_times": ["r²SCAN+rVV10 relaxation of a strained layer in VASP, 2 runs (32 atoms): 845 to 1,095 s each on 16 vCPUs (Intel Xeon).", "r²SCAN and HSE06 levels of a strained layer in VASP, 2 runs (32 atoms): 364 to 1,542 s each on 16 vCPUs (AMD EPYC, Intel Xeon).", "r²SCAN levels of a strained layer, without and with spin–orbit coupling, in VASP, 2 runs (32 atoms): 215 to 342 s each on 16 vCPUs (Intel Xeon).", "r²SCAN relaxation of the superlattice in VASP (96 atoms): 730 s on 60 vCPUs (Intel Xeon)."]}